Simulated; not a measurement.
{"formula": "CuSe", "space_group": "Cmcm", "property": "relaxed structure and formation energy", "method": {"name": "r²SCAN", "program": "dft", "known_error": "On compounds other than oxides and halides in our tests, it missed measured formation enthalpies by 0.06 eV per atom and volumes by 1.6% on average. Its competing phases and elements may have used any of our builds. Put on one zero, their energies agreed within 0.13 meV per atom in nine of ten, but about one magnetic run in fifty ended in another state."}, "notes": ["A learned potential took the relaxation's first steps, and DFT finished it. No distortion of lower symmetry was looked for, except any that an order of spins or orbitals brings, so the crystal may be unstable against one.", "The hull is built from a list of measured and predicted phases of these elements, in the same method. Most of those were relaxed by a learned potential and then loosely by DFT, which in a few left the potential's cell as it was.", "In our tests the cohesive energies of 22 transition metals missed by 0.4 eV per atom on average, and a compound carries its elements' errors in proportion.", "The states at the Fermi level are averaged over about 0.1 eV.", "A label such as Cu1 counts that element's sites, in the structure's order.", "The formation energy is relative to fcc Cu and trigonal Se.", "A real form can lie above another if it is made at high pressure or temperature. DFT can also misrank two forms, as r²SCAN puts rutile above anatase, and hcp Co above bcc."], "values": {"formation_energy_eV_per_atom": -0.185, "energy_above_hull_meV_per_atom": 19, "cohesive_energy_eV_per_atom": 3.4, "band_gap_eV": 0.0, "states_at_fermi_level_per_eV_per_atom": 0.3, "unenhanced_sommerfeld_coefficient_mJ_per_K2_per_mol_of_atoms": 0.72, "density_g_per_cm3": 6.02, "volume_Å3_per_atom": 19.65, "magnetic_order": "none", "dimensions_of_bonding": 3, "is_polar": false, "nearest_neighbours_Å": {"Cu–Se": 2.29}, "neighbours": {"Cu1": "3 Se (1 at 2.29 and 2 at 2.31 Å) and 2 Cu at 2.89 Å [CuSe₃ trigonal plane]", "Cu2": "4 Se (2 at 2.39, 1 at 2.44 and 1 at 2.47 Å) and 1 Cu at 2.89 Å [CuSe₄ tetrahedron, angles 91 to 115°]", "Se1": "5 Cu (1 at 2.29, 2 at 2.31 and 2 at 2.47 Å)", "Se2": "3 Cu (2 at 2.39 and 1 at 2.44 Å) and 1 Se at 2.41 Å"}, "lowest_mixture_of_other_formulas": [{"formula": "Cu9Se10", "space_group": "P3m1", "share_of_atoms": 0.792, "formation_energy_eV_per_atom": -0.18, "structure_is_from": "our own calculations"}, {"formula": "Cu3Se2", "space_group": "P-42_1m", "share_of_atoms": 0.208, "formation_energy_eV_per_atom": -0.191, "structure_is_from": "the Materials Project"}], "energy_above_that_mixture_meV_per_atom": -2}, "measured": ["Measured on CuSe (P63/mmc): cohesive energy 603 kJ/mol (heats of formation).", "Measured on CuSe (P63/mmc): density 5.99 g/cm³ (298 K).", "Measured on CuSe (klockmannite, P63/mmc): density 5.99 g/cm³ (natural mineral).", "Measured: formation enthalpy -36.8 kJ/mol (β, 298 K).", "Measured: formation enthalpy -0.1907 eV/atom (β, 298 K).", "Measured on CuSe (P63/mmc): volume 19.31 Å³/atom (diffraction)."], "structure": {"cell": {"a": 3.933, "b": 6.993, "c": 17.148}, "sites": [["Cu", "4c", 0, 0.081, 0.25], ["Cu", "8f", 0, 0.1522, 0.6112], ["Se", "4c", 0, 0.7538, 0.25], ["Se", "8f", 0, 0.4857, 0.5699]], "relaxed_in": "r²SCAN", "before_relaxation": {"source": "a calculated one from the Materials Project", "space_group": "Cmcm", "cell": {"a": 3.911, "b": 7.035, "c": 17.081}, "sites": [["Cu", "4c", 0, 0.0698, 0.25], ["Cu", "8f", 0, 0.1469, 0.6125], ["Se", "4c", 0, 0.7453, 0.25], ["Se", "8f", 0, 0.4808, 0.5699]]}}, "notes_on_the_results": {"notes": ["Through its 3 Se, Cu1 shares corners with 12 Cu (Cu–Se–Cu 75 to 122°). Through its 4 Se, Cu2 shares corners with 10 Cu (Cu–Se–Cu 75 to 149°).", "The crystal lies 19 meV per atom above another structure of this formula, one from our own calculations in space group P-3m1. That structure has a formation energy of −0.203 eV per atom and 19.7 Å³ per atom, and is listed with 8 atoms in its primitive cell. On its own mesh of k-points, that structure's gap is zero in r²SCAN.", "The relaxed crystal is itself among the listed phases, one from the Materials Project, and the Materials Project or the COD lists a sample in its space group.", "No lower state came from starting with parallel spins."]}, "run_times": {"relaxation_and_ground_state": ["r²SCAN single point, 4 runs (12 atoms): from 18 s (40 k-points, spin-polarised) to 28 s (160 k-points, spin-polarised, light settings) on 4 vCPUs (AMD EPYC), summing to 91 s.", "r²SCAN single point (12 atoms, 441 k-points): 13 s on 16 vCPUs (AMD EPYC).", "r²SCAN relaxation (12 atoms, 192 k-points, 5 steps): 15 s on 16 vCPUs (AMD EPYC).", "r²SCAN single point with band energies (12 atoms, 200 k-points, bands at 196 k-points): 17 s on 16 vCPUs (AMD EPYC).", "Together these used 18 vCPU-minutes."]}}